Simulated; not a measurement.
{"formula": "YPt2Si2", "space_group": "P4/nmm", "property": "a calculation that gave no result", "of": {"calculation": "quasi-harmonic phonons", "settings": {"functional": "r2SCAN", "axes": true}}, "method": {"name": "quasi-harmonic phonons, for the crystal as relaxed in r²SCAN", "program": "dft"}, "structure": {"origin_choice": 2, "cell": {"a": 4.171, "c": 9.859}, "sites": [["Y", "2c", 0.25, 0.25, 0.2529], ["Pt", "2a", 0.75, 0.25, 0], ["Pt", "2c", 0.25, 0.25, 0.6243], ["Si", "2b", 0.75, 0.25, 0.5], ["Si", "2c", 0.25, 0.25, 0.8663]], "relaxed_in": "r²SCAN", "starting_structure": "a calculated one from the Materials Project"}, "ground_state": {"method": "r²SCAN", "program": "dft", "energy_above_hull_meV_per_atom": 0, "magnetic_order": "none"}, "notes_on_the_results": {"notes": ["The expansion isn't settled, since near the volume that zero-point motion gives the crystal there is an imaginary mode of 25i cm⁻¹ at q = (1/4, 0, 0), which has 87% of its kinetic energy on Pt. The energy's lowest curvature along any of the modes is −0.293 eV/Å², which here the atoms' finite shifts or the k-points could feign, so whether the crystal is unstable isn't known. Wavevectors q are in the reciprocal axes of the conventional cell."]}, "run_times": {"this_calculation": ["The learned potential PET-OMAD, relaxation, and quasi-harmonic phonons in supercells (10-atom unit cell): 97 s on 4 vCPUs (AMD EPYC).", "The learned potential PET-MAD, relaxation, and quasi-harmonic phonons in supercells (10-atom unit cell): 1.8 min on 4 vCPUs (AMD EPYC).", "The learned potential PET-OMat, relaxation, and quasi-harmonic phonons in supercells (10-atom unit cell): 95 s on 4 vCPUs (AMD EPYC).", "r²SCAN single point, 16 runs (10 atoms, 384 k-points): 20 to 27 s each on 4 vCPUs (Intel Xeon), summing to 6.4 min.", "r²SCAN single point, 60 runs (40 atoms): from 21 s (40 k-points) to 2.0 min (48 k-points) on 16 vCPUs, summing to 68 min.", "Together these used 19 vCPU-hours."]}}